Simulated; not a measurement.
{"formula": "Sr3Fe2TiO9", "space_group": "P4/mmm", "property": "magnetocrystalline anisotropy and orbital moments", "method": {"name": "r²SCAN with spin–orbit coupling, by second variation with a local stand-in for r²SCAN's exchange–correlation kernel in the spins' response", "program": "dft", "known_error": "On 20 ferromagnetic metals in our tests, given their measured structures and orders, it had the measured easy direction for 15 and the anisotropy constant within a factor of two for 10, but another order can reverse its sign."}, "notes": ["The finest k-mesh has 2,304 points, with 103 empty bands and a smearing of 0.1 eV.", "An element's sites are numbered as they come in the structure.", "The remaining notes are on the crystal's structure and ground state.", "r²SCAN+U can choose the wrong magnetic order, or give one to a crystal that really has none."], "caution": "The crystal's structure or ground state is in some doubt; see the notes after the results.", "structure": {"cell": {"a": 3.875, "c": 11.594}, "sites": [["Sr", "1a", 0, 0, 0], ["Sr", "2g", 0, 0, 0.3294], ["Fe", "2h", 0.5, 0.5, 0.1655], ["Ti", "1d", 0.5, 0.5, 0.5], ["O", "1c", 0.5, 0.5, 0], ["O", "2e", 0, 0.5, 0.5], ["O", "2h", 0.5, 0.5, 0.3309], ["O", "4i", 0, 0.5, 0.1652]], "relaxed_in": "r²SCAN+U (U = 2.5 eV on Fe and 1.4 eV on Ti)", "starting_structure": "a calculated one, made by putting other elements into a structure from the Materials Project or the Crystallography Open Database and relaxing it with the learned potential PET-OMat"}, "values": {"anisotropy_constant_MJ_per_m3": null}, "ground_state": {"method": "r²SCAN+U", "program": "dft", "energy_above_hull_meV_per_atom": 5, "magnetic_order": "ferromagnetic"}, "notes_on_the_results": {"notes": ["None of the figures below is given as a value, since it is an oxide or a halide that comes out as a metal, which is often false and then spoils the anisotropy.", "Spin–orbit coupling is added to the collinear state by second variation. In r²SCAN the spin moments within atomic spheres are Fe 3.25, O1 0.10, O3 0.10, O4 0.13 μB. This calculation leaves out the U, so its moments and gap differ from the ground state's. The net spin moment gives μ₀M = 0.53 T.", "The easy axis comes out as c. Spins at right angles to it, along a, cost 0.047 meV per magnetic atom more, so K = 0.086 MJ/m³, to within about 0.011 from the k-points and their smearing.", "Orbital moments within atomic spheres, in second variation, with the spins along c and then along a, and positive where parallel to the atom's spin: Fe 0.008 and 0.008; O1 −0.001 and 0.003; O4 0.003 and 0.001 μB.", "The remaining notes are on the crystal's structure and ground state.", "The Fe ions lie on a symmetry axis and, by a rough count from the net moment, may have their d level partly filled, and no run started from a Jahn–Teller distortion that alternates from ion to ion. So r²SCAN+U could have missed a gap that needs such a distortion, or an order of the orbitals or charges.", "The crystal comes out as a metal with its U, which suits insulators: a U favours moments, and an order of charges or orbitals that would open a gap can be missed."]}, "run_times": {"this_property": ["r²SCAN single point with force-theorem magnetic anisotropy, 2 runs (15 atoms, 288 k-points, spin-polarised): 58 s and 3.1 min (2,304-point k-mesh for the non-self-consistent bands) on 16 vCPUs (Intel Xeon).", "pymatgen, Ewald sums of magnetic dipoles: 1 s on 4 vCPUs (Intel Xeon).", "Together these used 65 vCPU-minutes."]}}